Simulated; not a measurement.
{"material": "amorphous SiO₂/largely crystalline HfO₂ with an oxide layer of 75% Sr and 25% Mo", "family": "dipole layers between amorphous silica and largely crystalline hafnia", "design": {"dopant": "Sr", "codopant": "Mo", "share": 25}, "added_cations_1e14_per_cm2": {"Mo": 1.81, "Sr": 5.44}, "method": "Learned potentials made this structure. NEP89 quenched the two films, and PET-MAD relaxed them, and then, with every mass set to 25 u, melted the middle of the stack at 5000 K, held it at 3200 K for 4.5 ps, cooled it to 1400 K in 9 ps and then to 100 K, and relaxed it. r²SCAN at 500 eV (PAW, Γ point, dipole correction) then relaxed it for up to 12 steps, towards 0.12 eV/Å. Atoms tagged 0 stayed where the potentials put them, and those tagged 2 moved as one body. The undoped stacks' and crystalline oxides' values were calculated beforehand in the DFT code, with the same PAW files. A threshold shift is the vacuum step of a blank, which is the same stack with a layer of HfO₂, less this stack's.", "check_against_measurements": "This method missed its check: for six elements, differences between mean shifts were 0.32 V off, where 0.25 was allowed and predicting no change gives 0.44. That supports a large change's direction, and not its size. The other quantities are unchecked. No measured shift was compared for Mo. Measured with Sr alone, in other stacks: the most negative of five caps of unknown dose (Kirsch et al., Applied Physics Letters, 2008), whose shifts were 0.25 to 0.6 V in size (Sivasubramani et al., VLSI Symposium 2007).", "limits": "There is no silicon channel, gate metal or fixed charge, and the layer was put at the interface by hand. The potentials have no explicit long-range electrostatics. PET-MAD's energies favour large dipoles more than r²SCAN's do, so it probably exaggerates differences between layers. The slab's free faces can set its gap. The melt's height is fixed by an assumed volume for each oxide, which the added thickness mostly repeats.", "note": "This is one small glass. Its step scatters from glass to glass by 0.6 to 1.2 V, depending on the layer, so only the mean of many is a prediction. A state's shares are as the DFT code divides it among the atoms, and another division would give other shares.", "zero_of_the_shifts": "The blank only adds HfO₂ to HfO₂, which should shift nothing, yet its vacuum step lies 0.26 ± 0.05 V from that of the stack with no layer, for an unknown cause. So the zero of these shifts is unsure by about that much, and those from the blank were mostly more negative than the measured ones.", "threshold_shift_of_all_cells_V": {"mean": -0.851, "standard_error": 0.081, "cells": 127, "mean_from_the_stack_with_no_layer": -0.588}, "r2SCAN": {"vacuum_step_hafnia_less_silica_eV": -0.437, "slab_gap_eV": 3.056, "highest_filled_state_shares": {"O": 0.94, "Si": 0.02, "Hf": 0.01, "Sr": 0.03, "Mo": 0.0}, "lowest_empty_state_shares": {"O": 0.4, "Si": 0.0, "Hf": 0.02, "Sr": 0.01, "Mo": 0.56}, "threshold_shift_V": -0.448, "largest_force_left_eV_per_angstrom": 0.081, "dopants": {"Mo": {"effective_coordination_number": 3.97, "oxygen_bond_angstrom": 1.772, "share_of_its_oxygens_on_Si": 0.0, "share_of_its_oxygens_on_Hf": 0.38}, "Sr": {"effective_coordination_number": 5.73, "oxygen_bond_angstrom": 2.527, "share_of_its_oxygens_on_Si": 0.17, "share_of_its_oxygens_on_Hf": 0.67}}, "Si_O_Si_bridges": 48, "oxygens_on_one_Si": 1, "O_O_bonds": 0}, "structure_from_the_learned_potentials": {"cell_angstrom": [10.5, 10.5, 30.0], "elements": "O Si O O O O Si O O O Si O O Si O O Si Si Si O O Si O O O Si Si O Si O O O Si O O Si Si O O Si O Si O Si O O O O Si Si O O Si O O Si O O Si O O O O O O O Si O O O Si O O O Hf O O O O O Hf O O Hf O O Hf O O O Hf O O O Hf O O O Hf O Hf O O O O O O O O O O O Hf O O Hf Hf Hf O O Hf O O Hf Hf Hf Hf Hf Hf Hf O O O Hf Hf Hf O O O O O O Hf O O Sr Sr Mo O O Sr Sr O Mo O Sr O Sr O O O O O O", "tags": "01001000101100110111010010110011010010011000100000010010000101110110111111221222111211221221211221211122211212222211212222212122211111112111121211111111111111111111", "positions_angstrom": [[7.891, 5.193, 6.591], [9.381, 1.736, 10.62], [6.822, 0.282, 8.321], [1.609, 0.13, 8.271], [1.691, 1.753, 10.568], [0.536, 1.276, 6.15], [8.693, 3.921, 7.255], [8.406, 7.182, 8.292], [3.258, 1.712, 17.204], [0.491, 7.145, 8.185], [8.855, 4.605, 10.372], [7.83, 1.723, 10.148], [2.058, 3.404, 5.641], [9.74, 7.282, 9.231], [9.612, 6.079, 10.389], [7.18, 8.839, 10.051], [4.563, 2.6, 8.53], [2.601, 8.095, 11.728], [3.296, 5.158, 11.752], [6.957, 6.904, 11.855], [5.439, 8.671, 8.024], [10.109, 9.311, 11.429], [3.94, 5.146, 5.502], [1.858, 6.798, 5.912], [5.337, 6.389, 9.819], [4.308, 0.776, 6.201], [6.129, 5.768, 11.107], [2.645, 6.541, 12.418], [6.03, 9.64, 9.175], [7.02, 7.79, 6.118], [5.321, 0.573, 13.545], [3.659, 9.077, 12.436], [7.302, 1.797, 8.587], [9.984, 8.724, 9.923], [4.41, 7.724, 5.757], [0.564, 7.515, 6.588], [7.307, 8.456, 11.62], [9.622, 7.086, 5.96], [4.414, 2.258, 5.452], [3.05, 2.295, 11.241], [8.833, 8.671, 12.225], [1.221, 1.483, 9.074], [6.127, 2.892, 8.627], [3.434, 6.524, 6.238], [7.286, 4.646, 10.853], [3.928, 3.719, 7.575], [5.436, 10.142, 5.844], [4.317, 1.161, 7.793], [8.194, 6.815, 6.712], [3.628, 3.622, 5.986], [8.135, 2.38, 7.303], [3.02, 5.305, 10.162], [0.884, 2.815, 6.57], [3.536, 6.479, 7.848], [10.112, 1.46, 9.213], [1.424, 10.497, 6.65], [8.848, 4.271, 8.816], [2.868, 0.084, 5.913], [5.616, 8.594, 6.408], [9.565, 3.312, 11.145], [0.703, 9.109, 6.331], [6.247, 9.257, 12.485], [2.786, 3.659, 12.148], [5.099, 10.258, 10.408], [10.112, 3.799, 6.482], [4.03, 2.695, 10.031], [3.745, 6.561, 9.42], [1.507, 2.741, 8.087], [9.448, 5.512, 15.643], [6.798, 4.376, 16.674], [4.846, 10.266, 12.157], [3.053, 7.859, 10.164], [4.41, 7.358, 19.373], [6.602, 0.194, 20.797], [10.107, 0.633, 23.018], [8.359, 10.017, 22.731], [10.031, 1.391, 16.799], [6.607, 9.695, 24.543], [8.358, 7.293, 22.539], [8.354, 2.043, 22.532], [3.11, 8.818, 17.281], [10.027, 3.067, 20.507], [1.443, 9.485, 16.345], [4.856, 8.547, 24.12], [4.344, 9.812, 18.709], [10.137, 0.021, 21.022], [1.355, 8.549, 24.124], [1.355, 4.77, 22.734], [1.756, 7.63, 19.51], [4.856, 10.018, 22.729], [8.356, 3.294, 24.118], [4.423, 4.604, 18.241], [8.357, 4.768, 22.732], [10.053, 7.88, 17.542], [10.376, 6.579, 19.092], [3.107, 2.002, 24.487], [3.111, 7.253, 24.496], [0.616, 1.222, 14.152], [6.606, 5.882, 23.023], [1.358, 10.257, 18.858], [10.297, 9.859, 17.55], [6.421, 1.418, 16.993], [4.854, 4.77, 22.732], [6.603, 7.254, 24.491], [6.605, 2.002, 24.486], [10.202, 5.612, 20.976], [4.574, 2.984, 15.176], [4.852, 7.294, 22.536], [5.003, 1.823, 19.157], [4.854, 2.044, 22.532], [10.102, 2.001, 24.491], [1.356, 10.019, 22.731], [3.106, 0.633, 23.017], [1.353, 7.296, 22.541], [8.514, 10.288, 18.752], [8.468, 4.351, 20.468], [8.358, 8.546, 24.122], [3.038, 5.957, 18.873], [3.105, 9.695, 24.544], [1.352, 2.046, 22.534], [4.855, 3.294, 24.118], [10.108, 9.693, 24.547], [10.103, 7.251, 24.5], [1.2, 9.223, 20.661], [10.106, 5.884, 23.026], [1.232, 3.934, 20.678], [1.354, 3.297, 24.12], [6.608, 0.631, 23.016], [3.105, 5.885, 23.024], [8.364, 9.404, 20.609], [9.887, 8.168, 20.254], [2.585, 2.61, 20.118], [7.366, 2.975, 19.517], [6.921, 1.225, 18.901], [4.954, 8.939, 20.436], [4.976, 2.916, 17.032], [6.605, 4.443, 24.545], [2.672, 6.899, 17.021], [6.722, 5.352, 20.942], [1.202, 4.998, 18.872], [7.237, 5.024, 13.949], [10.105, 4.442, 24.548], [3.144, 1.064, 19.062], [3.104, 4.443, 24.547], [9.84, 0.445, 11.541], [6.13, 2.876, 13.437], [6.468, 9.664, 15.157], [7.676, 5.494, 15.566], [3.624, 1.095, 12.079], [9.294, 9.762, 15.47], [3.132, 0.91, 14.811], [4.94, 3.694, 20.58], [2.987, 5.341, 20.878], [9.669, 1.006, 15.086], [1.075, 8.744, 11.962], [0.669, 7.231, 15.481], [7.077, 7.124, 15.987], [6.465, 6.333, 18.532], [6.798, 8.249, 20.094], [4.933, 5.095, 12.026], [8.699, 5.515, 18.854], [3.09, 10.176, 20.918], [4.221, 9.305, 15.847], [8.257, 1.75, 14.356]]}, "structure_after_r2SCAN": {"cell_angstrom": [10.5, 10.5, 30.0], "elements": "O Si O O O O Si O O O Si O O Si O O Si Si Si O O Si O O O Si Si O Si O O O Si O O Si Si O O Si O Si O Si O O O O Si Si O O Si O O Si O O Si O O O O O O O Si O O O Si O O O Hf O O O O O Hf O O Hf O O Hf O O O Hf O O O Hf O O O Hf O Hf O O O O O O O O O O O Hf O O Hf Hf Hf O O Hf O O Hf Hf Hf Hf Hf Hf Hf O O O Hf Hf Hf O O O O O O Hf O O Sr Sr Mo O O Sr Sr O Mo O Sr O Sr O O O O O O", "tags": "01001000101100110111010010110011010010011000100000010010000101110110111111221222111211221221211221211122211212222211212222212122211111112111121211111111111111111111", "positions_angstrom": [[7.891, 5.193, 6.591], [9.394, 1.74, 10.612], [6.822, 0.282, 8.321], [1.609, 0.13, 8.271], [1.669, 1.806, 10.559], [0.536, 1.276, 6.15], [8.693, 3.921, 7.255], [8.406, 7.182, 8.292], [3.6, 2.034, 16.896], [0.491, 7.145, 8.185], [8.862, 4.608, 10.37], [7.837, 1.726, 10.148], [2.058, 3.404, 5.641], [9.74, 7.282, 9.231], [9.622, 6.079, 10.382], [7.199, 8.88, 10.038], [4.563, 2.6, 8.53], [2.625, 8.111, 11.714], [3.323, 5.163, 11.761], [7.035, 6.891, 11.736], [5.439, 8.671, 8.024], [10.11, 9.31, 11.428], [3.94, 5.146, 5.502], [1.858, 6.798, 5.912], [5.344, 6.381, 9.766], [4.308, 0.776, 6.201], [6.147, 5.774, 11.05], [2.666, 6.558, 12.42], [6.03, 9.64, 9.175], [7.02, 7.79, 6.118], [5.559, 0.769, 13.217], [3.669, 9.1, 12.412], [7.302, 1.797, 8.587], [9.982, 8.721, 9.924], [4.41, 7.724, 5.757], [0.564, 7.515, 6.588], [7.303, 8.46, 11.598], [9.622, 7.086, 5.96], [4.414, 2.258, 5.452], [3.044, 2.29, 11.251], [8.814, 8.711, 12.219], [1.221, 1.483, 9.074], [6.127, 2.892, 8.627], [3.434, 6.524, 6.238], [7.273, 4.615, 10.803], [3.928, 3.719, 7.575], [5.436, 10.142, 5.844], [4.317, 1.161, 7.793], [8.194, 6.815, 6.712], [3.628, 3.622, 5.986], [8.135, 2.38, 7.303], [3.026, 5.309, 10.172], [0.884, 2.815, 6.57], [3.536, 6.479, 7.848], [10.109, 1.458, 9.197], [1.424, 10.497, 6.65], [8.848, 4.271, 8.816], [2.868, 0.084, 5.913], [5.616, 8.594, 6.408], [9.571, 3.315, 11.134], [0.703, 9.109, 6.331], [6.175, 9.166, 12.448], [2.815, 3.664, 12.153], [5.075, 10.258, 10.355], [10.112, 3.799, 6.482], [4.032, 2.682, 10.033], [3.745, 6.556, 9.417], [1.507, 2.741, 8.087], [9.839, 5.746, 15.314], [7.195, 4.604, 16.357], [4.87, 10.291, 12.07], [3.062, 7.862, 10.15], [4.78, 7.689, 18.948], [6.991, 0.473, 20.403], [10.498, 0.907, 22.631], [8.75, 10.29, 22.344], [10.451, 1.653, 16.413], [6.998, 9.968, 24.156], [8.749, 7.567, 22.152], [8.745, 2.317, 22.145], [3.477, 9.074, 17.032], [10.425, 3.353, 20.13], [1.848, 9.745, 15.984], [5.247, 8.821, 23.733], [4.785, 10.137, 18.384], [10.536, 0.298, 20.624], [1.746, 8.823, 23.737], [1.746, 5.044, 22.347], [2.145, 7.901, 19.134], [5.247, 10.291, 22.341], [8.746, 3.568, 23.731], [4.824, 4.897, 17.868], [8.748, 5.042, 22.344], [10.467, 8.139, 17.14], [10.764, 6.849, 18.704], [3.498, 2.276, 24.1], [3.502, 7.527, 24.109], [0.975, 1.485, 13.759], [6.997, 6.156, 22.635], [1.795, 10.495, 18.461], [10.698, 10.11, 17.172], [6.783, 1.686, 16.597], [5.245, 5.043, 22.345], [6.994, 7.528, 24.104], [6.996, 2.276, 24.098], [10.594, 5.901, 20.588], [4.9, 3.247, 14.835], [5.243, 7.568, 22.149], [5.398, 2.134, 18.769], [5.245, 2.317, 22.144], [10.493, 2.274, 24.103], [1.746, 10.292, 22.344], [3.496, 0.907, 22.629], [1.744, 7.57, 22.154], [8.887, 10.557, 18.341], [8.864, 4.626, 20.079], [8.748, 8.82, 23.735], [3.433, 6.232, 18.506], [3.496, 9.969, 24.157], [1.743, 2.319, 22.147], [5.246, 3.568, 23.73], [10.499, 9.967, 24.16], [10.494, 7.525, 24.113], [1.59, 9.486, 20.293], [10.496, 6.158, 22.638], [1.625, 4.22, 20.301], [1.745, 3.57, 23.733], [6.999, 0.905, 22.629], [3.496, 6.158, 22.637], [8.76, 9.703, 20.213], [10.27, 8.463, 19.835], [2.998, 2.898, 19.786], [7.772, 3.244, 19.121], [7.298, 1.503, 18.504], [5.37, 9.236, 20.075], [5.341, 3.201, 16.678], [6.996, 4.716, 24.158], [3.047, 7.168, 16.668], [7.114, 5.63, 20.549], [1.603, 5.272, 18.489], [7.659, 5.132, 13.63], [10.496, 4.715, 24.16], [3.543, 1.352, 18.732], [3.495, 4.716, 24.16], [9.862, 0.444, 11.524], [6.488, 3.01, 13.146], [6.816, 9.92, 14.905], [8.073, 5.692, 15.224], [3.56, 1.029, 12.032], [9.689, 10.007, 15.108], [3.397, 1.144, 14.638], [5.336, 3.98, 20.205], [3.388, 5.63, 20.503], [10.049, 1.249, 14.72], [1.074, 8.72, 11.962], [1.126, 7.429, 15.111], [7.444, 7.327, 15.585], [6.852, 6.613, 18.161], [7.194, 8.524, 19.721], [4.963, 5.14, 11.999], [9.092, 5.788, 18.464], [3.473, 10.458, 20.552], [4.607, 9.582, 15.623], [8.612, 1.974, 14.014]]}, "run_times": ["melt and quench of 2 cells with the learned potential PET-MAD, 64 runs (164 atoms): 2,013 to 4,847 s each on 4 vCPUs (AMD EPYC, Intel Xeon).", "r²SCAN relaxation, 128 runs (164 atoms): 104 to 1,006 s each on 16 vCPUs (AMD EPYC, Intel Xeon).", "HSE06 single point, 4 runs (164 atoms): 482 to 941 s each on 16 vCPUs (AMD EPYC, Intel Xeon)."]}